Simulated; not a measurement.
{"material": "amorphous SiO₂/largely crystalline HfO₂ with an oxide layer of 75% Mg and 25% V", "family": "dipole layers between amorphous silica and largely crystalline hafnia", "design": {"dopant": "V", "codopant": "Mg", "share": 75}, "added_cations_1e14_per_cm2": {"Mg": 5.44, "V": 1.81}, "method": "Learned potentials made this structure. NEP89 quenched the two films, and PET-MAD relaxed them, and then, with every mass set to 25 u, melted the middle of the stack at 5000 K, held it at 3200 K for 4.5 ps, cooled it to 1400 K in 9 ps and then to 100 K, and relaxed it. r²SCAN at 500 eV (PAW, Γ point, dipole correction) then relaxed it for up to 12 steps, towards 0.12 eV/Å. Atoms tagged 0 stayed where the potentials put them, and those tagged 2 moved as one body. The undoped stacks' and crystalline oxides' values were calculated beforehand in the DFT code, with the same PAW files. A threshold shift is the vacuum step of a blank, which is the same stack with a layer of HfO₂, less this stack's.", "check_against_measurements": "This method missed its check: for six elements, differences between mean shifts were 0.32 V off, where 0.25 was allowed and predicting no change gives 0.44. That supports a large change's direction, and not its size. The other quantities are unchecked. No measured shift was compared for V.", "limits": "There is no silicon channel, gate metal or fixed charge, and the layer was put at the interface by hand. The potentials have no explicit long-range electrostatics. PET-MAD's energies favour large dipoles more than r²SCAN's do, so it probably exaggerates differences between layers. The slab's free faces can set its gap. The melt's height is fixed by an assumed volume for each oxide, which the added thickness mostly repeats.", "note": "This is one small glass. Its step scatters from glass to glass by 0.6 to 1.2 V, depending on the layer, so only the mean of many is a prediction. A state's shares are as the DFT code divides it among the atoms, and another division would give other shares.", "zero_of_the_shifts": "The blank only adds HfO₂ to HfO₂, which should shift nothing, yet its vacuum step lies 0.26 ± 0.05 V from that of the stack with no layer, for an unknown cause. So the zero of these shifts is unsure by about that much, and those from the blank were mostly more negative than the measured ones.", "threshold_shift_of_all_cells_V": {"mean": -0.298, "standard_error": 0.081, "cells": 127, "mean_from_the_stack_with_no_layer": -0.029}, "r2SCAN": {"vacuum_step_hafnia_less_silica_eV": -1.433, "slab_gap_eV": 3.269, "highest_filled_state_shares": {"O": 0.95, "Si": 0.0, "Hf": 0.05, "Mg": 0.0, "V": 0.0}, "lowest_empty_state_shares": {"O": 0.28, "Si": 0.0, "Hf": 0.04, "Mg": 0.01, "V": 0.67}, "threshold_shift_V": -0.06, "largest_force_left_eV_per_angstrom": 0.101, "dopants": {"Mg": {"effective_coordination_number": 4.67, "oxygen_bond_angstrom": 2.009, "share_of_its_oxygens_on_Si": 0.52, "share_of_its_oxygens_on_Hf": 0.39}, "V": {"effective_coordination_number": 3.85, "oxygen_bond_angstrom": 1.702, "share_of_its_oxygens_on_Si": 0.0, "share_of_its_oxygens_on_Hf": 0.5}}, "Si_O_Si_bridges": 44, "oxygens_on_one_Si": 9, "O_O_bonds": 0}, "HSE06_on_that_structure": {"vacuum_step_hafnia_less_silica_eV": -1.553, "slab_gap_eV": 4.537}, "structure_from_the_learned_potentials": {"cell_angstrom": [10.5, 10.5, 29.0], "elements": "O Si Si O O Si Si O O Si O O Si O O O O O Si O O O O O O O O O Si O O Si O O O Si Si O O O Si O O O Si O O Si O O Si Si Si O Si O O O O Si O O Si Si Si O Si Si O O O O Hf Hf O Hf Hf O O O Hf Hf O O O O O O O O O O Hf O O O Hf Hf Hf O O O O O O Hf O Hf O O O O O O O O O Hf Hf Hf O O O Hf O O O Hf O O Hf Hf Hf O O Hf O O Hf O O Hf O Hf O O O O O Mg V Mg V O Mg O Mg O O Mg O O Mg", "tags": "1000101111101001001100001010101011101111000010000101110001101010001001101211121122121222121222211212211122211212112222212111111212112122221111221111111111111111111", "positions_angstrom": [[10.361, 0.078, 10.222], [2.773, 7.508, 6.344], [5.548, 6.995, 7.148], [3.584, 1.217, 8.089], [2.196, 1.427, 10.427], [3.217, 6.475, 8.854], [10.41, 4.924, 10.83], [2.723, 2.753, 12.711], [4.637, 0.451, 10.425], [4.883, 10.231, 11.864], [8.442, 2.477, 9.419], [2.497, 7.604, 7.943], [4.034, 2.118, 13.476], [8.548, 8.969, 6.186], [0.393, 4.509, 6.922], [1.143, 9.19, 12.209], [6.854, 7.806, 7.66], [10.115, 5.268, 9.285], [3.646, 1.498, 9.683], [4.949, 6.05, 13.689], [9.142, 8.653, 8.756], [6.147, 5.694, 6.386], [2.276, 0.732, 5.956], [8.913, 0.657, 7.723], [0.949, 3.688, 11.04], [10.33, 0.14, 5.579], [0.508, 1.344, 12.43], [8.212, 4.478, 7.63], [0.075, 10.344, 11.821], [4.796, 1.503, 5.806], [9.013, 4.303, 11.386], [2.027, 4.667, 6.876], [2.32, 7.212, 12.847], [9.049, 10.02, 12.328], [4.113, 2.998, 10.0], [0.05, 9.358, 9.176], [5.3, 4.072, 9.882], [3.959, 0.478, 13.053], [6.428, 10.328, 12.345], [4.336, 8.746, 11.918], [6.69, 4.342, 7.087], [7.545, 0.778, 5.462], [4.416, 7.71, 6.192], [2.776, 3.269, 6.466], [7.786, 0.323, 11.672], [5.593, 3.934, 8.229], [2.401, 5.958, 5.908], [9.656, 5.201, 7.738], [9.346, 6.672, 7.127], [8.179, 1.884, 11.984], [8.824, 0.057, 6.191], [1.615, 2.349, 11.638], [1.453, 7.513, 11.379], [0.813, 8.203, 9.999], [1.202, 10.078, 6.284], [2.55, 5.073, 8.364], [4.798, 6.534, 8.508], [0.355, 6.262, 11.598], [2.796, 6.816, 10.415], [6.364, 1.635, 6.22], [6.602, 3.575, 10.737], [6.475, 1.238, 7.802], [8.109, 3.079, 10.887], [3.366, 1.736, 6.573], [7.773, 1.135, 8.785], [0.888, 9.844, 7.874], [4.733, 6.815, 15.093], [8.456, 7.984, 7.452], [6.737, 3.186, 5.974], [3.305, 6.41, 15.801], [7.521, 0.172, 10.061], [1.851, 8.677, 5.69], [4.242, 3.474, 19.249], [4.522, 2.101, 23.112], [7.524, 9.117, 17.405], [8.36, 2.917, 19.457], [9.897, 5.527, 17.719], [2.771, 0.953, 23.536], [10.009, 1.877, 19.407], [0.815, 6.26, 16.376], [2.769, 10.018, 22.008], [6.274, 10.017, 22.007], [3.836, 2.322, 15.068], [4.522, 3.354, 21.53], [5.888, 6.858, 16.311], [6.274, 8.644, 23.477], [9.772, 8.643, 23.488], [8.033, 8.606, 21.525], [5.368, 2.77, 13.011], [2.769, 6.205, 23.537], [6.278, 9.704, 19.942], [4.522, 0.629, 21.721], [9.769, 4.763, 22.013], [8.021, 5.882, 21.717], [6.273, 0.952, 23.535], [0.739, 9.21, 17.54], [7.89, 8.616, 19.243], [4.521, 7.352, 23.109], [2.369, 5.91, 17.665], [1.013, 8.606, 21.525], [8.024, 3.356, 21.528], [1.865, 9.007, 15.059], [0.66, 6.652, 18.884], [8.273, 4.207, 17.945], [1.021, 0.633, 21.72], [2.768, 4.765, 22.015], [4.52, 5.879, 21.722], [1.004, 3.136, 19.525], [7.401, 1.659, 18.3], [6.273, 3.394, 23.483], [2.706, 2.092, 19.372], [8.024, 0.632, 21.716], [3.05, 7.405, 18.782], [9.744, 9.318, 19.813], [1.02, 3.354, 21.533], [2.767, 8.645, 23.476], [6.271, 6.204, 23.535], [8.024, 2.099, 23.11], [6.271, 4.766, 22.012], [6.757, 5.696, 17.911], [4.522, 8.604, 21.525], [6.044, 7.19, 19.126], [8.709, 5.638, 15.947], [5.89, 9.212, 16.316], [6.104, 4.417, 19.492], [10.327, 0.295, 15.404], [9.853, 4.485, 19.887], [8.023, 7.352, 23.108], [2.151, 0.904, 16.833], [9.767, 3.391, 23.486], [1.089, 8.51, 19.391], [2.406, 2.855, 16.301], [1.018, 7.352, 23.109], [1.002, 3.056, 15.091], [9.768, 6.2, 23.537], [9.772, 10.014, 22.01], [9.771, 0.948, 23.538], [1.019, 5.88, 21.721], [4.593, 8.513, 19.445], [4.561, 9.571, 17.717], [4.671, 8.44, 14.793], [6.409, 2.096, 16.708], [2.771, 3.394, 23.488], [1.02, 2.099, 23.115], [6.2, 0.496, 15.641], [2.781, 9.754, 19.844], [4.971, 5.305, 10.874], [7.493, 4.776, 13.672], [3.608, 4.306, 17.462], [3.428, 0.579, 18.365], [7.78, 4.383, 15.233], [4.133, 6.777, 11.944], [1.124, 10.098, 16.152], [8.42, 6.745, 18.481], [3.048, 9.095, 13.458], [4.769, 2.035, 17.866], [1.678, 6.967, 14.771], [6.307, 4.192, 16.252], [1.018, 4.076, 17.729], [5.818, 4.568, 12.654], [2.702, 4.676, 19.878], [8.344, 2.748, 15.333], [10.021, 2.005, 14.48]]}, "structure_after_r2SCAN": {"cell_angstrom": [10.5, 10.5, 29.0], "elements": "O Si Si O O Si Si O O Si O O Si O O O O O Si O O O O O O O O O Si O O Si O O O Si Si O O O Si O O O Si O O Si O O Si Si Si O Si O O O O Si O O Si Si Si O Si Si O O O O Hf Hf O Hf Hf O O O Hf Hf O O O O O O O O O O Hf O O O Hf Hf Hf O O O O O O Hf O Hf O O O O O O O O O Hf Hf Hf O O O Hf O O O Hf O O Hf Hf Hf O O Hf O O Hf O O Hf O Hf O O O O O Mg V Mg V O Mg O Mg O O Mg O O Mg", "tags": "1000101111101001001100001010101011101111000010000101110001101010001001101211121122121222121222211212211122211212112222212111111212112122221111221111111111111111111", "positions_angstrom": [[10.348, 0.094, 10.184], [2.773, 7.508, 6.344], [5.548, 6.995, 7.148], [3.584, 1.217, 8.089], [2.184, 1.395, 10.379], [3.217, 6.475, 8.854], [10.409, 4.885, 10.816], [2.775, 2.682, 12.629], [4.59, 0.292, 10.366], [4.833, 10.076, 11.804], [8.403, 2.474, 9.443], [2.497, 7.604, 7.943], [4.007, 1.955, 13.415], [8.548, 8.969, 6.186], [0.393, 4.509, 6.922], [1.117, 9.203, 12.157], [6.854, 7.806, 7.66], [10.115, 5.268, 9.285], [3.652, 1.411, 9.676], [4.653, 5.801, 13.589], [9.142, 8.653, 8.756], [6.147, 5.694, 6.386], [2.276, 0.732, 5.956], [8.913, 0.657, 7.723], [1.027, 3.714, 11.003], [10.33, 0.14, 5.579], [0.474, 1.36, 12.342], [8.212, 4.478, 7.63], [0.043, 10.342, 11.775], [4.796, 1.503, 5.806], [9.078, 4.188, 11.42], [2.027, 4.667, 6.876], [2.202, 7.151, 12.784], [9.022, 9.992, 12.267], [4.21, 2.861, 10.04], [0.05, 9.358, 9.176], [5.285, 4.027, 9.854], [3.885, 0.343, 12.963], [6.378, 10.198, 12.284], [4.274, 8.607, 11.856], [6.69, 4.342, 7.087], [7.545, 0.778, 5.462], [4.416, 7.71, 6.192], [2.776, 3.269, 6.466], [7.726, 0.264, 11.644], [5.593, 3.934, 8.229], [2.401, 5.958, 5.908], [9.656, 5.201, 7.738], [9.346, 6.672, 7.127], [8.076, 1.83, 11.99], [8.824, 0.057, 6.191], [1.625, 2.336, 11.576], [1.389, 7.467, 11.329], [0.787, 8.186, 9.974], [1.202, 10.078, 6.284], [2.55, 5.073, 8.364], [4.798, 6.534, 8.508], [0.259, 6.253, 11.576], [2.722, 6.782, 10.388], [6.364, 1.635, 6.22], [6.604, 3.653, 10.763], [6.475, 1.238, 7.802], [8.076, 3.051, 10.92], [3.366, 1.736, 6.573], [7.773, 1.135, 8.785], [0.888, 9.844, 7.874], [4.383, 6.598, 14.954], [8.456, 7.984, 7.452], [6.737, 3.186, 5.974], [2.946, 6.216, 15.626], [7.497, 0.148, 10.031], [1.851, 8.677, 5.69], [3.829, 3.21, 19.028], [4.095, 1.781, 22.814], [7.22, 8.843, 17.157], [7.842, 2.654, 19.094], [9.528, 5.296, 17.5], [2.344, 0.633, 23.239], [9.498, 1.596, 19.01], [0.444, 6.014, 16.148], [2.342, 9.699, 21.711], [5.847, 9.697, 21.71], [3.757, 2.093, 15.019], [4.094, 3.034, 21.233], [5.531, 6.639, 16.14], [5.846, 8.324, 23.18], [9.345, 8.324, 23.191], [7.605, 8.286, 21.228], [5.394, 2.591, 13.076], [2.342, 5.886, 23.24], [5.873, 9.433, 19.653], [4.094, 0.31, 21.424], [9.342, 4.444, 21.716], [7.594, 5.562, 21.42], [5.845, 0.632, 23.238], [0.232, 9.01, 17.269], [7.509, 8.332, 18.996], [4.094, 7.032, 22.811], [1.993, 5.654, 17.453], [0.586, 8.286, 21.228], [7.597, 3.036, 21.231], [1.574, 8.859, 14.909], [0.285, 6.396, 18.661], [7.937, 3.961, 17.626], [0.593, 0.313, 21.422], [2.341, 4.445, 21.718], [4.093, 5.559, 21.425], [0.511, 2.797, 19.226], [6.777, 1.565, 17.887], [5.846, 3.074, 23.186], [2.27, 1.839, 19.159], [7.596, 0.313, 21.419], [2.63, 7.207, 18.476], [9.336, 9.071, 19.56], [0.593, 3.035, 21.235], [2.34, 8.325, 23.179], [5.844, 5.884, 23.238], [7.596, 1.78, 22.813], [5.844, 4.446, 21.715], [6.418, 5.442, 17.631], [4.095, 8.284, 21.228], [5.627, 6.894, 18.862], [8.228, 5.644, 15.864], [5.593, 9.012, 16.095], [5.756, 4.09, 19.233], [10.024, 0.175, 15.04], [9.45, 4.185, 19.595], [7.596, 7.032, 22.811], [1.744, 0.692, 16.603], [9.34, 3.072, 23.189], [0.68, 8.269, 19.097], [2.171, 2.639, 16.163], [0.591, 7.033, 22.812], [0.99, 2.928, 14.777], [9.341, 5.88, 23.24], [9.344, 9.694, 21.713], [9.344, 0.629, 23.24], [0.592, 5.56, 21.424], [4.216, 8.239, 19.15], [4.221, 9.362, 17.458], [4.357, 8.217, 14.621], [5.699, 1.929, 16.302], [2.344, 3.075, 23.19], [0.593, 1.779, 22.817], [5.893, 0.262, 15.342], [2.358, 9.489, 19.563], [4.821, 5.234, 10.801], [7.306, 4.83, 13.446], [3.337, 4.126, 17.23], [2.98, 0.296, 18.15], [7.559, 4.308, 14.981], [4.014, 6.667, 11.908], [0.707, 9.923, 15.916], [8.042, 6.461, 18.345], [2.896, 8.988, 13.38], [4.186, 1.772, 17.591], [1.353, 6.826, 14.611], [6.027, 3.952, 15.909], [0.683, 3.791, 17.456], [5.623, 4.421, 12.572], [2.307, 4.426, 19.585], [8.44, 2.881, 14.939], [9.958, 1.958, 14.162]]}, "run_times": ["melt and quench of 2 cells with the learned potential PET-MAD, 64 runs (163 atoms): 3,228 to 6,364 s each on 4 vCPUs (AMD EPYC, Intel Xeon).", "r²SCAN relaxation, 128 runs (163 atoms): 107 to 753 s each on 16 vCPUs (AMD EPYC, Intel Xeon).", "HSE06 single point, 4 runs (163 atoms): 547 to 902 s each on 16 vCPUs (AMD EPYC, Intel Xeon)."]}